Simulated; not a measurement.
{"formula": "SrGaBrCl2", "space_group": "P2_1/m", "property": "refractive index and optical absorption", "method": {"name": "r²SCAN+rVV10 by independent particles, moved to HSE06's gap, without excitons, local fields, phonons or spin–orbit coupling", "program": "dft", "known_error": "In our tests on 54 crystals with direct gaps over 1.2 eV, it missed the refractive index measured below the gap by 3% on average, while Abbe numbers were about a quarter too high, and absorption near the edge was often only half the measured."}, "notes": ["The onsets rest on HSE06's gap, which is too narrow in such halides, and leave out excitons, which lower a real edge and so take back part of that error. In our tests on five, that gap lay from 1.5 eV under the measured edge of absorption to 0.3 above it.", "Coordinates of k are in the reciprocal axes of the conventional cell.", "The remaining notes are on the crystal's structure and ground state.", "The gap of a halide in r²SCAN+rVV10 is typically 25 to 35% too narrow, by our tests."], "structure": {"cell": {"a": 7.724, "b": 4.601, "c": 9.401, "beta": 103.2}, "sites": [["Sr", "2e", 0.2457, 0.25, 0.4346], ["Ga", "2e", 0.7609, 0.25, 0.0103], ["Br", "2e", 0.8346, 0.25, 0.3669], ["Cl", "2e", 0.1221, 0.25, 0.1129], ["Cl", "2e", 0.577, 0.25, 0.6611]], "relaxed_in": "r²SCAN+rVV10", "starting_structure": "a calculated one from the Alexandria database"}, "values": {"refractive_index_at_long_wavelengths": 1.82, "electronic_permittivity": 3.31, "refractive_index_at_589_nm": 1.87, "refractive_index_at_589_nm_by_polarisation": {"along b": 1.86, "at 3° from a": 1.86, "nearly perpendicular to the ab plane": 1.89}, "birefringence_at_long_wavelengths": 0.026, "birefringence_at_589_nm": 0.031, "abbe_number": 23, "onset_of_direct_absorption_at_1_per_μm_eV": 4.53, "onset_above_band_gap_eV": 0.29, "onset_of_direct_absorption_at_10_per_μm_eV": 4.86, "direct_absorption_at_589_nm_per_μm": 0, "efficiency_of_an_ideal_solar_cell_0.5_μm_thick_by_direct_absorption_percent": 0.0}, "ground_state": {"method": "r²SCAN+rVV10", "program": "dft", "energy_above_hull_meV_per_atom": 146, "magnetic_order": "none"}, "notes_on_the_results": {"notes": ["Every transition is moved up by 0.63 eV, which makes the least direct gap 4.50 eV, as in HSE06. The band gap in HSE06 is 4.24 eV, and without phonons nothing is absorbed between the two.", "The transition across r²SCAN+rVV10's least direct gap, at a point near k = (0.43, 0, −0.05), is weak: its Kane energy 2|p|²/m is 0.15 eV, as a mean over polarisations. The first transition at that point whose mean Kane energy is 1 eV or more lies 0.99 eV higher.", "Some polarisation reaches 1 per μm at 4.50 eV, and at 4.87 eV all of them do, a spread of 0.37 eV. The first polarisation lies at 22° from a and the last at 26° from c, 81° apart.", "Up to 12 eV, the mean ε₂, smoothed by 0.1 eV, has peaks of 2.6 at 5.1 eV, 4.6 at 6.1 eV, 4.2 at 7.9 eV and 4.0 at 8.7 eV."]}, "run_times": {"this_property": ["HSE06 single point with band energies (10 atoms, 18 k-points, bands at 8 k-points): 23 s on 16 vCPUs (Intel Xeon).", "r²SCAN+rVV10 single point with independent-particle optics (10 atoms, 48 k-points, 111 bands, k·p interpolation between the k-points): 85 s on 4 vCPUs (Intel Xeon).", "r²SCAN+rVV10 single point with independent-particle optics (10 atoms, 48 k-points, 1 k-point for the optics, 37 empty bands): 42 s on 4 vCPUs (Intel Xeon).", "Together these used 15 vCPU-minutes."]}}